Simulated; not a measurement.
{"formula": "MnFe14Ir", "space_group": "Cmmm", "property": "orbital make-up of the electronic states", "method": {"name": "r²SCAN, with Löwdin's projections of the states", "program": "our DFT code", "known_error": "In our tests on 61 crystals, our DFT code and VASP agreed within 0.05 eV on a centre and 1 point on a share nine times in ten, but another choice of orbitals often changes a share by 10 to 60% of itself, and typically moves a centre by 0.1 eV, or by 0.3 for an early metal's d and 0.7 for a metal's p."}, "notes": ["Our DFT code projects the states on free atoms' orbitals, made orthogonal by Löwdin's method, and our own script averages over energy, so counts and shares are approximate.", "A shell's centre is the mean energy of the middle 80% of its filled states, over all its element's atoms, and its marks are the means around their 10% and 90% points. Its count includes its share of the bonds, so a formally empty shell has one too.", "Energies are from the Fermi level, and states are counted down to −12 eV. A shell may have gaps between its marks, so its centre is a mean and needn't be a level. Weight in a distant band can pull a mark far out, and the centre too.", "Densities of states are of both spins, and are converged to about 5%, except beside narrow peaks and in dips. Those at the Fermi level are averaged over about 0.1 eV, so beside a steep edge they take in its tail.", "The rest of the states lies in shells that aren't named, such as most elements' outer s, or in no orbital, as between the atoms. Most metals' empty p shells aren't projected on, so their neighbours' counts and shares take in part of that weight.", "These states are calculated without spin–orbit coupling, which would split Ir 5d.", "The remaining notes are on the crystal's structure and ground state.", "r²SCAN puts the magnetic metals Cr, Fe and Co too low in energy beside many of their compounds, so one that has been made can seem unstable, most of all where that element is among its competing phases.", "The magnetic orders were compared without spin–orbit coupling, which is strong on Ir, and can change which is lowest.", "r²SCAN can give a metal moments that are too large, or that the real one lacks, and can choose the wrong order."], "values": {"filled_shells": {"Mn 3d": {"electrons_per_atom": 5.8, "centre_eV": -2.13, "lower_mark_eV": -4.4, "upper_mark_eV": -0.7}, "Fe 3d": {"electrons_per_atom": 6.7, "centre_eV": -2.43, "lower_mark_eV": -4.5, "upper_mark_eV": -0.7}, "Ir 5d": {"electrons_per_atom": 8.1, "centre_eV": -3.33, "lower_mark_eV": -5.3, "upper_mark_eV": -0.9}}, "states_at_the_fermi_level_per_eV_per_atom": 0.57, "mean_states_per_eV_per_atom_in_ranges_from_the_fermi_level": {"−1.5 to 0 eV": 1.43, "−0.3 to 0 eV": 0.71, "0 to 0.3 eV": 0.63, "0 to 1.5 eV": 0.52}, "shares_at_the_fermi_level_percent": {"Fe 3d": 79, "Mn 3d": 6, "Ir 5d": 3, "the rest": 12}, "states_at_the_fermi_level_per_eV_per_atom_of_its_element": {"Mn 3d": 0.53, "Fe 3d": 0.52, "Ir 5d": 0.28}}, "structure": {"cell": {"a": 5.808, "b": 8.228, "c": 8.164}, "sites": [["Mn", "2a", 0, 0, 0], ["Fe", "2c", 0.5, 0, 0.5], ["Fe", "2d", 0, 0, 0.5], ["Fe", "4e", 0.25, 0.25, 0], ["Fe", "4f", 0.25, 0.25, 0.5], ["Fe", "8n", 0, 0.2463, 0.2501], ["Fe", "8o", 0.2507, 0, 0.2586], ["Ir", "2b", 0.5, 0, 0]], "relaxed_in": "r²SCAN", "starting_structure": "a calculated one from the Alexandria database"}, "ground_state": {"method": "r²SCAN", "program": "our DFT code", "energy_above_hull_meV_per_atom": 40, "magnetic_order": "ferromagnetic"}, "notes_on_the_results": {"notes": ["Within 1.5 eV of the Fermi level the density of states, per eV and atom and averaged over about 0.1 eV, is highest (1.94) at −1.20 eV. It stays above half of that from −2.63 to −0.33 eV, which reaches beyond those 1.5 eV. Within 1.5 eV of the Fermi level it is lowest (0.32) at +0.60 eV."]}, "run_times": {"this_property": ["Our DFT code, r²SCAN single point with density of states (16 atoms, 320 k-points, 1,568-point k-mesh for the density of states, spin-polarised): 2.2 min on 16 vCPUs (Intel Xeon)."]}}